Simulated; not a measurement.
{"formula": "LiZrPt", "space_group": "Cmcm", "property": "relaxed structure and formation energy", "method": {"name": "r²SCAN", "program": "dft", "known_error": "On alloys and other crystals with few anions or none in our tests, it missed measured formation enthalpies by 0.05 eV per atom and volumes by 1.5% on average. Its competing phases and elements may have used any of our builds. Put on one zero, their energies agreed within 0.13 meV per atom in nine of ten, but about one magnetic run in fifty ended in another state."}, "notes": ["A learned potential took the relaxation's first steps, and DFT finished it. No distortion of lower symmetry was looked for, except any that an order of spins or orbitals brings, so the crystal may be unstable against one.", "The values with spin–orbit coupling rest on a further run, with no atom moved. All the others leave it out.", "The hull is built from a list of measured and predicted phases of these elements, in the same method. Most of those were relaxed by a learned potential and then loosely by DFT, which in a few left the potential's cell as it was.", "In our tests the cohesive energies of 22 transition metals missed by 0.4 eV per atom on average, and a compound carries its elements' errors in proportion.", "The states at the Fermi level are averaged over about 0.1 eV.", "Our list of phases has no other structure of this formula, so none was compared."], "structure": {"cell": {"a": 4.399, "b": 9.194, "c": 5.137}, "sites": [["Li", "4a", 0, 0, 0], ["Zr", "4c", 0, 0.2901, 0.25], ["Pt", "4c", 0, 0.604, 0.25]], "relaxed_in": "r²SCAN", "before_relaxation": {"source": "a guess, made by putting other elements into another crystal's structure, and relaxing or resizing it with learned potentials", "space_group": "Cmcm", "cell": {"a": 4.413, "b": 9.078, "c": 5.199}, "sites": [["Li", "4a", 0, 0, 0], ["Zr", "4c", 0, 0.2937, 0.25], ["Pt", "4c", 0, 0.6108, 0.25]]}}, "values": {"formation_energy_eV_per_atom": -0.81, "energy_above_hull_meV_per_atom": 0, "cohesive_energy_eV_per_atom": 5.13, "band_gap_eV": 0.0, "states_at_fermi_level_per_eV_per_atom": 0.56, "unenhanced_sommerfeld_coefficient_mJ_per_K2_per_mol_of_atoms": 1.33, "density_g_per_cm3": 9.38, "volume_Å3_per_atom": 17.31, "magnetic_order": "none", "formation_energy_with_spin_orbit_eV_per_atom": -0.81, "band_gap_with_spin_orbit_eV": 0.0, "states_at_fermi_level_with_spin_orbit_per_eV_per_atom": 0.55, "dimensions_of_bonding": 3, "is_polar": false, "nearest_neighbours_Å": {"Li–Li": 2.57, "Li–Pt": 2.72, "Zr–Pt": 2.75}, "neighbours": {"Li": "2 Li at 2.57 Å, 4 Pt at 2.72 Å and 6 Zr (2 at 2.96 and 4 at 3.20 Å)", "Zr": "5 Pt (2 at 2.75, 2 at 2.79 and 1 at 2.89 Å), 6 Li (2 at 2.96 and 4 at 3.20 Å) and 4 Zr at 3.46 Å", "Pt": "4 Li at 2.72 Å, 5 Zr (2 at 2.75, 2 at 2.79 and 1 at 2.89 Å) and 2 Pt at 3.20 Å"}, "lowest_mixture_of_other_formulas": [{"formula": "ZrPt", "space_group": "Cmcm", "share_of_atoms": 0.667, "formation_energy_eV_per_atom": -1.207, "structure_is_from": "the Materials Project"}, {"formula": "Li", "share_of_atoms": 0.333}], "energy_above_that_mixture_meV_per_atom": -6}, "notes_on_the_results": {"notes": ["The formation energy is relative to bcc Li, ω-Zr (lower in r²SCAN than its usual form) and fcc Pt.", "The relaxed crystal is itself among the listed phases, one built by analogy with a form of ZrPtZn.", "No lower state came from starting with parallel or opposed spins."]}, "run_times": {"relaxation_and_ground_state": ["The learned potential PET-MAD, first guess at the structure, which DFT may not use (6 atoms): 12 s on 4 vCPUs (AMD EPYC).", "r²SCAN single point, 10 runs: from 6 s (6 atoms, 96 k-points, spin-polarised) to 57 s (12 atoms, 160 k-points, spin-polarised, light settings) on 4 vCPUs (Intel Xeon), summing to 4.2 min.", "r²SCAN single point, 2 runs (12 atoms, 192 k-points, spin-polarised, light settings): 6 to 51 s each on 16 vCPUs.", "r²SCAN relaxation (6 atoms, 384 k-points, 6 steps): 11 s on 4 vCPUs (Intel Xeon).", "r²SCAN relaxation (6 atoms, 864 k-points, 5 steps): 6 s on 16 vCPUs (AMD EPYC).", "r²SCAN single point with band energies (6 atoms, 480 k-points, bands at 358 k-points): 4 s on 16 vCPUs (AMD EPYC).", "r²SCAN single point with density of states (6 atoms, 300 k-points, 2,400-point k-mesh for the density of states): 4 s on 16 vCPUs (AMD EPYC).", "r²SCAN+SOC single point with density of states (6 atoms, 300 k-points, 2,400-point k-mesh for the density of states): 19 s on 16 vCPUs (Intel Xeon).", "Together these used 42 vCPU-minutes."]}}